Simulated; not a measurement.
{"formula": "Sn2S3", "space_group": "Pnma", "property": "point defect", "of": {"defect": "As on S's site", "site": ["S", "4c", 0.0199, 0.25, 0.3935]}, "method": {"name": "r²SCAN+rVV10 supercell at one k-point, searched from several starting structures in PBEsol, corrected for its size, and set against HSE06's band edges, with the energies of the states that are stable or nearly so from a larger supercell of 120 atoms", "program": "VASP 6.6.1, with our DFT code for the band edges and the permittivity, and pydefect 0.10.1 for the correction", "known_error": "Twenty-four acceptors' levels were 0.26 eV from measured ones on average, and mostly too deep; formation energies were 0.5 eV off for Schottky and Frenkel pairs, nearly all in halides, and a like calculation of neutral oxygen vacancies was 0.8 eV off; those tests had no larger supercell, with which 21 acceptors' error fell from 0.22 to 0.16 eV."}, "notes": ["Only the nearest neighbours are listed, so longer bonds may be left out. An element's sites are numbered in the order in which the structure lists them."], "caution": "Some of these results are doubtful; see the notes after them.", "values": {"host_band_gap_eV": 1.24, "stable_charges": [0, -1], "further_charges_may_be_stable": true, "transition_levels": [{"charges": "0/-1", "above_valence_band_eV": null, "below_conduction_band_eV": null}], "formation_energy_with_fermi_level_at_valence_band_top_eV": {"+1": 1.46, "0": null, "-1": 1.3}, "formation_energy_with_fermi_level_in_mid_gap_eV": 0.68, "growth_for_these_energies": {"favours_the_defect": "most", "chemical_potentials_from_elements_at_0_K_eV": {"As": 0.0, "S": -0.53}, "in_equilibrium_with": ["elemental As", "solid SnS from the Materials Project"]}}, "structure": {"cell": {"a": 8.974, "b": 3.758, "c": 14.084}, "sites": [["Sn", "4c", 0.0213, 0.25, 0.1682], ["Sn", "4c", 0.163, 0.25, 0.5517], ["S", "4c", 0.0199, 0.25, 0.3935], ["S", "4c", 0.1633, 0.25, 0.996], ["S", "4c", 0.2844, 0.25, 0.7122]], "relaxed_in": "r²SCAN+rVV10", "starting_structure": "a measured one from the Crystallography Open Database"}, "ground_state": {"method": "r²SCAN+rVV10", "program": "our DFT code", "energy_above_hull_meV_per_atom": 0, "magnetic_order": "none"}, "notes_on_the_results": {"notes": ["Charges from +1 to −1 were calculated, in a supercell of 60 atoms whose images lie 9.7 Å apart. There, at one mean-value k-point, away from Γ, VASP relaxed 61 defect structures with PBEsol, and then, with r²SCAN+rVV10, the best at each charge that the defect held. A relaxation stops, often at its first step in the second functional, once it is predicted to gain under 4 meV more in the first or 8 meV in the second, and that gain is counted. One that runs out of steps may have up to 50 meV left. The size correction (after Kumagai and Oba) uses a static permittivity of 16 to 21 by axis. Each of three sites of S had its own search through the charges. The numbers here are for the site S1, on which the defect costs least in PBEsol at a charge of −1.", "Aligned by the mean electrostatic potential, HSE06's valence-band top lies 0.24 eV below r²SCAN+rVV10's, and its conduction-band bottom 0.19 eV above r²SCAN+rVV10's, whose gap is 0.82 eV with the supercell's settings. These values leave out spin–orbit coupling, which hardly changes the ground state's gap. Unless it is said below, a deep level stays put while those edges move, so its depth changes by that edge's shift.", "With r²SCAN+rVV10, VASP also relaxed the states that are stable or nearly so in a larger supercell, of 120 atoms whose images lie 14.4 Å apart, and corrected them likewise. That changed their energies by +0.08 eV at +1 and 0.00 eV at −1. The results include those changes, while the structures and any other state's energy are the first cell's. Counting from the valence-band top, the first cell alone gave (0/−1) not settled.", "The level (0/−1) isn't settled: at a charge of 0, the search for a trapped hole found only one that has at most a quarter of its orbital on any one atom, and whose depth this method can't give. It isn't known whether the defect can turn positive.", "At a charge of −1, it has 4 Sn at 2.63 to 3.06 Å, where S had 4 Sn at 2.57 to 3.17 Å.", "At a charge of +1 it or the atoms near it can rearrange, but the best such structure that was found misses being stable by 0.18 eV where it comes nearest: it has 1 S at 2.32 Å and 2 Sn at 2.66 to 2.77 Å, where S had 3 Sn at 2.57 to 2.61 Å (of which 1 Sn is now 3.37 Å away), and lies 0.4 Å off the site, and one S atom has moved 1.2 Å towards the defect's site.", "The levels on the other sites are only for information, and are from r²SCAN+rVV10's energies in the first supercell, counted from HSE06's valence-band top. On S2 it costs 0.27 eV more in mid-gap, and has (+1/−1) unsettled at 0.32 eV. On S3 it costs 0.48 eV more in mid-gap, and has (+3/+1) unsettled at 0.15 eV; (+1/−1) unsettled at 0.26 eV. So a lower state on another site may have been missed.", "These further numbers aren't settled. A state at a charge of 0 isn't counted, since a carrier might trap itself more deeply. If it is counted, then by r²SCAN+rVV10's own states, at +1, 0 and −1, (0/−1) lies 0.03 eV inside the valence band. A carrier in a wide orbital is counted from its band edge there, and moves with it from r²SCAN to HSE06. The energy of a hole in a wide orbital depends on the cell. At its one k-point, the perfect crystal's highest filled level lies 0.19 eV below the valence-band top. At a charge of 0 the search for a trapped hole found one that is bound by 0.14 eV, but only 24% of it lies on its leading atom. The distortion that traps the hole costs 0.34 eV, so that its light would peak at 0.76 eV.", "These numbers aren't settled, and are only for information. With the Fermi level at the valence-band top, the formation energy came out at 1.27 eV or less at a charge of 0. A bound isn't a run's energy, but that of the next charge with a weakly bound carrier added.", "The remaining notes are on the crystal's structure and ground state.", "At its size, the gap in r²SCAN+rVV10 is typically 20 to 40% too narrow, by our tests, and can be under half the real one."]}, "run_times": {"this_property": ["Our DFT code, r²SCAN single point, 2 runs (20 atoms): 13 s (20 k-points) and 23 s (84 k-points) on 4 vCPUs (AMD EPYC).", "Our DFT code, r²SCAN single point with band energies, 3 runs (20 atoms, 48 k-points): from 8 s (bands at 18 k-points) to 13 s (bands at 75 k-points) on 16 vCPUs (AMD EPYC), summing to 31 s.", "Our DFT code, r²SCAN single point with band energies, 2 runs (20 atoms): 23 s (48 k-points, bands at 5 k-points) and 55 s (42 k-points, bands at 4 k-points) on 4 vCPUs (AMD EPYC).", "Our DFT code, HSE06 single point with band energies (20 atoms, 32 k-points, bands at 6 k-points): 1.7 min on 32 vCPUs (AMD EPYC).", "Our DFT code, r²SCAN DFPT Γ-point phonons, permittivity and Born charges with their ground state (20 atoms, 48 k-points, further k-points of its own for the field's response): 94 s on 16 vCPUs (AMD EPYC).", "pydefect, finite-size charge corrections, 67 runs: 2 to 5 s each on 4 vCPUs, summing to 2.6 min.", "Its runs, timed or not, include those on the perfect crystal, and any on an element, but not those behind its hull of competing phases."]}}